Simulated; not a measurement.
{"formula": "Ce6Si4S17", "space_group": "P-1", "property": "relaxed structure and ground state", "method": {"name": "r²SCAN+rVV10", "program": "dft", "in_general": "The crystal is relaxed with density functional theory in a plane-wave PAW code, using r²SCAN+rVV10, with spin. That is r²SCAN, a meta-GGA functional, with the nonlocal rVV10 term for dispersion forces. DFT starts from a learned potential's guess (PET-MAD or PET-OMat) where that lies near the starting structure, and from the starting structure too where the guess goes far. A few collinear magnetic orders are tried wherever a moment survives, and the relaxation keeps the starting symmetry unless such an order lowers it. All this is at 0 K, for perfectly ordered crystals, without zero-point energy, spin–orbit coupling or a Hubbard U."}, "notes": ["r²SCAN leaves the 4f electron of trivalent Ce at the Fermi level, which can make an insulator a metal. A partly filled 4f shell has several states in r²SCAN, and a calculation can end in one that is up to 0.1 eV per atom above the lowest."], "values": {"volume_Å3_per_atom": 23.39, "density_g_per_cm3": 3.94, "formation_energy_eV_per_atom": -1.721, "cohesive_energy_eV_per_atom": 5.34, "band_gap_eV": 0.6, "least_direct_gap_eV": 0.6, "magnetic_order": "ferrimagnetic", "net_spin_moment_μB_per_formula_unit": 4.0, "largest_atomic_spin_moment_μB": 1.0}, "structure": {"cell": {"a": 8.947, "b": 9.994, "c": 14.279, "alpha": 82.12, "beta": 86.93, "gamma": 89.47}, "sites": [["Ce", "2i", 0.0214, 0.2683, 0.4595], ["Ce", "2i", 0.0822, 0.5799, 0.1667], ["Ce", "2i", 0.1054, 0.8836, 0.8178], ["Ce", "2i", 0.3294, 0.9139, 0.3419], ["Ce", "2i", 0.3704, 0.5679, 0.6749], ["Ce", "2i", 0.447, 0.2383, 0.0005], ["Si", "2i", 0.2307, 0.9384, 0.0982], ["Si", "2i", 0.2498, 0.0006, 0.5846], ["Si", "2i", 0.2519, 0.5591, 0.9234], ["Si", "2i", 0.2736, 0.5583, 0.3941], ["S", "2i", 0.0084, 0.8729, 0.1127], ["S", "2i", 0.0139, 0.9958, 0.6226], ["S", "2i", 0.0415, 0.6473, 0.9524], ["S", "2i", 0.0699, 0.6455, 0.7218], ["S", "2i", 0.1045, 0.7001, 0.3454], ["S", "2i", 0.185, 0.4811, 0.5324], ["S", "2i", 0.2473, 0.1148, 0.1669], ["S", "2i", 0.2577, 0.3847, 0.8508], ["S", "2i", 0.2951, 0.8088, 0.5412], ["S", "2i", 0.2979, 0.4104, 0.3031], ["S", "2i", 0.3114, 0.1345, 0.4629], ["S", "2i", 0.3218, 0.9815, 0.9563], ["S", "2i", 0.3404, 0.5001, 0.0573], ["S", "2i", 0.3555, 0.0299, 0.7077], ["S", "2i", 0.3666, 0.7834, 0.1666], ["S", "2i", 0.3847, 0.7113, 0.8392], ["S", "2i", 0.4813, 0.6544, 0.3961]], "relaxed_in": "r²SCAN+rVV10", "starting_structure": "a measured one from the Crystallography Open Database", "before_relaxation": {"space_group": "P-1", "cell": {"a": 8.958, "b": 10.002, "c": 14.265, "alpha": 82.19, "beta": 86.89, "gamma": 89.51}, "sites": [["Ce", "2i", 0.0225, 0.2687, 0.4591], ["Ce", "2i", 0.0816, 0.5789, 0.1666], ["Ce", "2i", 0.1061, 0.8846, 0.8183], ["Ce", "2i", 0.3303, 0.9135, 0.3421], ["Ce", "2i", 0.372, 0.569, 0.6733], ["Ce", "2i", 0.4467, 0.2395, 0.0006], ["Si", "2i", 0.2311, 0.9382, 0.0987], ["Si", "2i", 0.25, 0, 0.5846], ["Si", "2i", 0.2513, 0.559, 0.9227], ["Si", "2i", 0.2735, 0.5567, 0.3949], ["S", "2i", 0.0097, 0.8719, 0.1133], ["S", "2i", 0.0137, 0.9964, 0.6229], ["S", "2i", 0.0422, 0.6473, 0.9524], ["S", "2i", 0.0718, 0.6453, 0.721], ["S", "2i", 0.1059, 0.7, 0.346], ["S", "2i", 0.1841, 0.4821, 0.5327], ["S", "2i", 0.2477, 0.1134, 0.1681], ["S", "2i", 0.2585, 0.3851, 0.8502], ["S", "2i", 0.2946, 0.8095, 0.5402], ["S", "2i", 0.2972, 0.4107, 0.3047], ["S", "2i", 0.3117, 0.1351, 0.4627], ["S", "2i", 0.3215, 0.9808, 0.9572], ["S", "2i", 0.3407, 0.5015, 0.0567], ["S", "2i", 0.3555, 0.0297, 0.7074], ["S", "2i", 0.3674, 0.7844, 0.1666], ["S", "2i", 0.3855, 0.7114, 0.8395], ["S", "2i", 0.4818, 0.652, 0.3981]]}}, "measured": ["Measured at an unlisted temperature: a = 8.958 Å, b = 10.002 Å, c = 14.265 Å, α = 82.19°, β = 86.89° and γ = 89.51° (Gauthier et al., Chemistry of Materials 15, 828, 2003; COD 4002576). The relaxed volume is 0.1% smaller. In the measured cell, the relaxed fractional coordinates put every atom within 0.04 Å of its measured place."], "notes_on_the_results": {"notes": ["Relaxed Ce₆Si₄S₁₇: space group P-1, 54 atoms in the primitive cell, 23.39 Å³ per atom, 3.94 g/cm³", "Neighbours: Ce1 and Ce2 have 9 S at 2.78 to 3.43 Å. Ce3, Ce4 and Ce6 have 8 S at 2.87 to 3.24 Å. Ce5 has 7 S at 2.85 to 3.03 Å. Si1, Si2, Si3 and Si4 have 4 S at 2.09 to 2.15 Å [SiS₄ tetrahedron, angles 102 to 118°]. S1, S11, S14 and S17 have 1 Si at 2.09 to 2.10 Å and 2 Ce at 2.85 to 3.00 Å. S2 has 1 Si at 2.15 Å and 4 Ce at 3.01 to 3.33 Å. S3, S5, S6, S7, S8, S9, S12, S13, S15 and S16 have 1 Si at 2.12 to 2.14 Å and 3 Ce at 2.87 to 3.27 Å. S4 has 4 Ce at 2.78 to 2.93 Å. S10 has 1 Si at 2.10 Å and 3 Ce (1 at 3.01, 1 at 3.13 and 1 at 3.43 Å). The shortest Ce–Si distance is 3.55 Å.", "Formation energy: −1.721 eV per atom, from fcc Ce (space group Fm-3m), Si (space group Fd-3m) and orthorhombic S₈ (space group Fddd).", "Magnetism: undecided, since a search that included doubled cells couldn't be completed, and an order in one may lie lower. The results here are for the lowest order that was found without doubling the cell, which is ferrimagnetic, with a net moment of 4.00 μB per formula unit (μ₀M = 0.074 T). There too, the lowest states are too close to rank with confidence. Spins are parallel out to 4.29 Å, and opposed in half of the Ce1–Ce4 pairs at 4.35 Å and in none of the Ce3–Ce5 pairs at 4.57 Å. The pairs that S bridges at over 140° are Ce–S–Ce at 5.51 Å (141 to 144°) and 5.71 Å (154°), half opposed; Ce–S–Ce at 5.58 Å (145 to 147°), 3/4 opposed; and Ce–S–Ce at 5.63 to 6.04 Å (144 to 150°), all parallel. The moments within atomic spheres, whose radii are about 0.4 of each atom's shortest bond and so grow with it, are Ce1 0.98, Ce2 0.99, Ce3 0.99, Ce4 ±1.00, Ce5 1.00, Ce6 ±0.99 μB.", "This is the lowest state found from 89 collinear starts. With the full k-points, and relaxed only where that promised a gain, this state lies 0.2 meV per Ce below the state that parallel spins led to. Relaxing this order promised next to no gain, so its structure is the one to which the parallel start relaxed. Some spins of a parallel start turned over by themselves, so there is no relaxed parallel state to compare with.", "Band gap (r²SCAN+rVV10): 0.60 eV, direct, at the zone-boundary point k = (0.5, 0, 0). Both edges belong to the majority spin. The valence bands are as high at Γ, to within 0.01 eV. The conduction bands are as low at the zone-boundary point k = (0.5, 0.5, 0), to within 0.01 eV. Here k is in the reciprocal axes of the conventional cell."]}, "run_times": {"this_calculation": ["The learned potential PET-MAD, first guess at the structure, which DFT may not use (54 atoms): 14 s on 4 vCPUs (Intel Xeon).", "r²SCAN+rVV10 single point, 106 runs: from 17 min (54 atoms, 12 k-points, spin-polarised, light settings) to 3.3 h (108 atoms, 9 k-points, spin-polarised, light settings) on 16 vCPUs, summing to 88 h.", "r²SCAN+rVV10 single point, 21 runs (spin-polarised): from 25 min (108 atoms, 6 k-points, light settings) to 8.0 h (108 atoms, 9 k-points, light settings) on 32 vCPUs, summing to 42 h.", "r²SCAN+rVV10 relaxation, with its SCF unconverged (54 atoms, 18 k-points, spin-polarised): 14 min on 16 vCPUs (Intel Xeon).", "r²SCAN+rVV10 relaxation (54 atoms, 18 k-points, spin-polarised, 9 steps): 2.8 h on 32 vCPUs (Intel Xeon).", "r²SCAN+rVV10 single point, with its SCF unconverged, 27 runs: from 4.0 min (54 atoms, 12 k-points, spin-polarised, light settings) to 1.8 h (54 atoms, 36 k-points, spin-polarised) on 16 vCPUs, summing to 12 h.", "r²SCAN+rVV10 single point, with its SCF unconverged, 3 runs (108 atoms, 24 k-points, spin-polarised): 20 min to 2.4 h each on 32 vCPUs, summing to 4.7 h.", "r²SCAN+rVV10 single point, out of memory (108 atoms, 24 k-points, spin-polarised): 7 s on 32 vCPUs (Intel Xeon).", "r²SCAN+rVV10 single point with band energies, with its SCF unconverged, 6 runs (54 atoms, 36 k-points, spin-polarised): from 36 min to 2.5 h (both of those: bands at 82 k-points) on 16 vCPUs, summing to 8.4 h.", "r²SCAN+rVV10 single point with band energies, 3 runs (54 atoms, 36 k-points, spin-polarised): from 96 min (bands at 23 k-points) to 2.2 h (bands at 82 k-points) on 32 vCPUs (AMD EPYC), summing to 5.5 h.", "Together these used 3486 vCPU-hours."]}}